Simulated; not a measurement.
{"formula": "ErAgS2", "space_group": "I4_1md", "property": "electric field gradients and quadrupole couplings", "method": {"name": "r²SCAN", "program": "our DFT code", "known_error": "In our tests on 74 crystals, 83 quadrupole couplings of various elements lay typically 10% from the measured ones, and within 25% four times in five, though small ones can be far off."}, "notes": ["The gradients are for atoms at rest. Vzz is the tensor's principal value of largest size. A coupling is the size of eQVzz/h, for the isotope's tabulated quadrupole moment Q (Stone, IAEA, INDC(NDS)-0833, 2021). A site's number counts its element's sites in the structure's order.", "Any hyperfine field from the 4f moments of Er is left out.", "The remaining notes are on the crystal's structure and ground state.", "A real form can lie above another if it is made at high pressure or temperature. DFT can also misrank two forms, as r²SCAN puts rutile above anatase, and hcp Co above bcc.", "Er is calculated as trivalent, with its 4f electrons held in the core, so their moment and levels are left out. Its PAW file is pslibrary's, regenerated with an added f projector that was set by agreement with VASP.", "r²SCAN puts Cu's and Ag's filled d levels too high, so such a compound's gap is typically 0.6 to 1.1 eV too narrow, and can close."], "caution": "Some of these results are doubtful; see the notes after them.", "values": {"sites": {"Ag": {"Vzz_1e21_V_per_m2": 4.88, "asymmetry": 0.49}, "Er": {"Vzz_1e21_V_per_m2": null}, "S1": {"Vzz_1e21_V_per_m2": 3.54, "asymmetry": 0.93, "Vzz_axis": "at right angles to c (towards a neighbouring Ag)", "isotope": "33S", "quadrupole_coupling_size_MHz": 5.94, "highest_NQR_line_MHz": 3.37}, "S2": {"Vzz_1e21_V_per_m2": 3.59, "asymmetry": 0.21, "Vzz_axis": "at right angles to c", "isotope": "33S", "quadrupole_coupling_size_MHz": 6.03, "highest_NQR_line_MHz": 3.04}}}, "structure": {"cell": {"a": 5.374, "c": 11.9}, "sites": [["Ag", "4a", 0, 0, 0], ["Er", "4a", 0, 0, 0.462], ["S", "4a", 0, 0, 0.2318], ["S", "4a", 0, 0, 0.6878]], "relaxed_in": "r²SCAN", "starting_structure": "a calculated one from the Materials Project"}, "ground_state": {"method": "r²SCAN", "program": "our DFT code", "energy_above_hull_meV_per_atom": 18, "magnetic_order_without_4f_moments": "none"}, "notes_on_the_results": {"notes": ["In 10²¹ V/m², Vzz comes out as −2.99 (asymmetry 0.53) at Er. That isn't given as a value, since the 4f electrons are frozen as a round shell, which leaves out their own gradient.", "By Löwdin's projections, S1's p orbital along the axis of Vzz holds 1.62 electrons, and the two across it 1.63 each on average; S2's p orbital along the axis of Vzz holds 1.63 electrons, and the two across it 1.63 each on average. These counts move charge from anions to cations, so they compare only between sites with like neighbours, and to about 0.03 electron. In our tests an imbalance of under 0.2 electron followed the gradient poorly.", "Where the asymmetry is near 1, Vzz's sign and axis say little.", "The remaining notes are on the crystal's structure and ground state.", "The crystal lies 18 meV per atom above another structure of this formula, one built by analogy in space group Pnma."]}, "run_times": {"this_property": ["Our DFT code, r²SCAN single point with electric field gradients (8 atoms, 245 k-points): 9 s on 4 vCPUs (AMD EPYC).", "Our DFT code, r²SCAN single point (8 atoms, 245 k-points): 18 s on 4 vCPUs (AMD EPYC).", "Together these used 1.8 vCPU-minutes."]}}